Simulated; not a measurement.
{"fragment": "Ta(CH3CH(CH2)CH3)(CH3)3Cl", "formula": "TaC7H18Cl", "abbreviations": {"CH3CH(CH2)CH3": "isobutyl, C4H9"}, "face": "Al₃Ta(110)", "about": "Part of a network of reactions for the thermal atomic layer deposition of Al3Ta on itself. The slab was cut from the crystal at rev-vdW-DF2's lattice (a = 3.846, c = 8.550 Å), and is 8.1 Å thick, with its lowest 57% of atoms held and Al outermost. In rev-vdW-DF2 it had the lowest surface energy of 23 endings of 9 low-index faces that aren't polar, each in its smallest cell, at chemical potentials midway between those of the film's equilibria with its two neighbouring solids. In rev-vdW-DF2's tests of this slab with Cl, CO and an adatom, a finer k-mesh than the energies' moved an energy of adsorption by up to 0.01 eV (0.7%), a wider cell (where the site was the same) by 0.01 eV (0.6%), and more held layers by 0.04 eV (2.3%), where the percentages are of those energies' mean size.", "method": "Plane-wave PAW DFT. rev-vdW-DF2 made the structures and vibrations, from starts that learned potentials proposed, and r²SCAN+rVV10, optB88-vdW and RPBE are single points on those structures. optB88-vdW is close kin to rev-vdW-DF2, so their agreement shows little, and RPBE has no dispersion, so it binds large fragments too weakly. A star marks what is adsorbed. Each fragment is alone in its cell on a clean face, where a film that grows is crowded and rough. Energies are electronic, with no zero-point energy unless they say so. The slab is Al66Ta18, with its lowest 48 atoms held, in a cell of 1.40 nm² by 27.5 Å, with a dipole correction. Its k-mesh is 2×2 shifted for structures and 3×3 for energies, which are extrapolated from a Gaussian smearing of 0.2 eV. Each energy had a search for lower electronic states. rev-vdW-DF2's also tested for a magnet, and the other methods have spin only where it found one. Free molecules and solids were relaxed in rev-vdW-DF2 too, in cells and meshes of their own, and each method has one cutoff for them and the slab. Atoms count as bonded within 1.22 times the sum of their covalent radii plus 0.1 Å, and hollows of different stacking aren't told apart. Wavenumbers are with the slab held still, so by the reduced mass the stretch of a bond to one of its atoms is too low, by up to about half where that atom is much the lighter.", "search": "The learned potential PET-MAD relaxed 112 starts, which were made by docking it at random sites. It then tried 96 changes to the lowest. Another learned potential relaxed 144 more starts. DFT relaxed 5 of the proposed structures.", "known_errors": ["Against 9 binding energies of H, O and small molecules on Ru, Rh and Ir, derived from measurements, the mean absolute error was 0.33 eV (29% of the mean size) in rev-vdW-DF2, 0.49 (43%) in r²SCAN+rVV10, 0.33 (29%) in optB88-vdW and 0.29 (25%) in RPBE. In rev-vdW-DF2, all of them were too strong. RPBE's error is mostly that of NH₃ and two alkanes, which it binds too weakly or not at all. In rev-vdW-DF2, 7 differences between them of over 0.2 eV (0.61 on average) were 25% off, and 100% had the right sign. So rev-vdW-DF2 missed our pass mark (0.2 eV and 25%, with differences under 50% off and 85% right in sign). Trends between faces are barely tested. No measured case had a halogen, a precursor or a large ligand, or was on Mo or a compound.", "In all 26 whole reactions that were checked against tabulated enthalpies (of metal halides, carbonyls and RuO₄), all four methods put the way from the gaseous precursor to the film too far uphill, by a mean 1.6 to 1.9 eV a molecule (47% to 57% of the mean size). Their spread doesn't show this error, and how it's shared among the steps is unknown.", "A random 75 early fragments were searched again, about three times as hard and from another seed. In rev-vdW-DF2 that found a state over 0.1 eV lower (3% of a mean formation energy) in 6 of them, by at most 0.8 eV. The larger ones among them had had about 50 to 65 starts on PET-MAD, where later ones have 112."], "first_starts_that_became_something_else_on_PET-MAD": {"Ta(CH3CH(CH2)CH3)(CH3)3* + Cl*": 12, "Ta(CH3CH(CH2)CH3)(CH3)2Cl* + CH3*": 10, "Ta(CH3)3Cl* + CH3CH(CH2)CH3*": 6}, "formation_energy_eV": {"reaction": "Ta(solid) + 7 CH4(g) + HCl(g) → Ta(CH3CH(CH2)CH3)(CH3)3Cl* + 5.5 H2(g)", "rev-vdW-DF2": 3.33, "r²SCAN+rVV10": 3.53, "optB88-vdW": 3.1, "RPBE": 6.12, "range": "3.02 eV, 75% of their mean size (0.43 eV without RPBE)", "signs": "agree"}, "in_rev-vdW-DF2": {"bonded": "Ta to 4 Al and 1 Ta; C to 1 Al (×2); Cl to 1 Al", "bonds_to_the_slab_Å": {"Ta1–Ta(s)": [2.79], "Ta1–Al(s)": [2.84, 2.9, 3.16, 3.25], "C15–Al(s)": [2.12], "C23–Al(s)": [2.12], "Cl27–Al(s)": [2.31]}, "own_bonds_Å": {"Ta1–C2": 2.31, "C2–C5": 1.56, "C5–C7": 1.53, "C5–C11": 1.53, "Ta1–C15": 2.55, "Ta1–C19": 2.27, "Ta1–C23": 2.51, "Ta1–Cl27": 2.67}, "bader_charge_e": -1.8, "bader_charges_e": {"Ta1": 1.29, "C2": -0.42, "C5": 0.08, "C7": 0.02, "C11": 0.02, "C15": -0.68, "C19": -0.39, "C23": -0.68, "Cl27": -0.77}, "work_function_eV": {"clean": 4.01, "with_it": 3.71}, "d_band_centre_of_the_bonded_atoms_when_clean_eV": 0.47, "largest_move_of_a_slab_atom_Å": 0.16, "poses_and_their_eV_above_it_on_the_structures_mesh": [["Ta to 4 Al and 1 Ta; C to 1 Al (×2); Cl to 1 Al", 0.0], ["Ta to 4 Al and 1 Ta; C to 1 Al (×2); Cl to 2 Al", 0.05], ["Ta to 5 Al; C to 1 Al (×3); H to 1 Al (×2); Cl to 1 Al", 0.23]], "structure_Å": "Ta1 0.00 0.00 1.64; C2 1.80 1.19 2.47; H3 1.96 2.22 2.05; H4 2.73 0.64 2.20; C5 1.86 1.48 4.00; H6 1.12 2.27 4.21; C7 1.51 0.28 4.89; H8 0.50 -0.12 4.67; H9 1.52 0.58 5.95; H10 2.23 -0.54 4.76; C11 3.24 2.03 4.37; H12 3.48 2.93 3.77; H13 4.02 1.28 4.18; H14 3.28 2.31 5.44; C15 -0.91 -2.30 2.27; H16 -0.56 -1.76 3.17; H17 -1.97 -2.51 2.45; H18 -0.34 -3.25 2.29; C19 -2.13 0.12 2.41; H20 -2.02 -0.06 3.50; H21 -2.81 -0.66 2.04; H22 -2.68 1.07 2.31; C23 -0.64 2.36 2.18; H24 0.10 3.18 2.18; H25 -1.65 2.81 2.26; H26 -0.52 1.81 3.12; Cl27 1.91 -1.75 2.31; Ta(s) 0.32 -0.06 -1.13; Al(s) 1.77 -2.22 0.05; Al(s) -1.05 2.14 0.11; Al(s) -1.05 -2.26 0.15; Al(s) 1.76 2.03 -0.01"}, "doubts": ["Some of these results are doubtful; see the notes after them."], "notes_on_the_results": {"doubts": ["In DFT 2 of its 5 starts didn't stay whole, and the lowest of those became Ta(CH3CH(CH2)CH3)(CH3)3* + Cl*, so this minimum may be a high and short-lived one, whose energy is no guide to how strongly the face binds it."]}, "run_times": ["a search for a fragment's poses with the learned potential PET-MAD (111 atoms): 960 s on 16 vCPUs (AMD EPYC).", "relaxations with a learned potential, and not DFT (111 atoms): 38 s on one shared H100.", "rev-vdW-DF2 relaxation of a slab, 6 runs (84 to 111 atoms): 35 to 1,134 s each on 16 vCPUs (AMD EPYC, Intel Xeon).", "rev-vdW-DF2 single point on a slab, with a search for lower electronic states, 4 runs (84 to 111 atoms): 17 to 964 s each on 16 vCPUs (AMD EPYC, Intel Xeon).", "r²SCAN+rVV10 single point on a slab, with a search for lower electronic states, 2 runs (84 to 111 atoms): 101 to 190 s each on 16 vCPUs (AMD EPYC).", "optB88-vdW single point on a slab, with a search for lower electronic states, 2 runs (84 to 111 atoms): 38 to 85 s each on 16 vCPUs (AMD EPYC, Intel Xeon).", "RPBE single point on a slab, with a search for lower electronic states, 2 runs (84 to 111 atoms): 43 to 102 s each on 16 vCPUs (AMD EPYC, Intel Xeon).", "rev-vdW-DF2 force constants of an adsorbate by finite differences in the DFT code, 5 runs (111 atoms): 478 to 1,150 s each on 16 vCPUs (AMD EPYC, Intel Xeon)."]}